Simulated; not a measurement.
{"property": "adsorption energy beyond DFT", "adsorbate": "MoOCl4", "adsorbate_name": "tetrachlorooxomolybdenum", "adsorbate_formula": "Cl4MoO", "surface": "bare α-Al₂O₃(0001)", "series": ["Adsorption of compounds of Mo on bare α-Al₂O₃(0001), changing the ligands", "Adsorption of MoOCl4 on bare oxides, changing the oxide", "Adsorption of MoOCl4 on α-Al₂O₃(0001), changing how the surface is ended"], "definition": "The energy of the slab with one adsorbate, less those of the relaxed clean slab and the free adsorbate, so that a negative one means binding. It has no zero-point, thermal or spin–orbit term.", "slab": "The slab was cut from the bulk crystal, with 4 Al–O₃–Al layers, of which the lowest is held. Its back is bare and relaxed. Its cell has 56 Al and 84 O, and one adsorbate on one side, which is 0.73 per nm².", "structures": "A value beyond DFT is from single points on r²SCAN+rVV10's lattice and structures, and not at its own minimum. The structure with the adsorbate is the lowest found in which it stays whole, from poses that learned potentials proposed. Its Mo is bonded to 1 O of the surface; 2 of its Cl are each bonded to 1 Al of the surface; its O is bonded to 1 Al of the surface. Within the slab 2 Al–O bonds opened.", "methods": {"RPA": "Exact exchange and the RPA's correlation on PBEsol's orbitals, with PAW, cutoffs of 570 eV for the orbitals and 200 eV for the response, and the DFT code's own corrections for that cutoff and for the mesh. It takes the whole slab, without spin, in a cell 22 Å high, with the Γ point, and the free adsorbate in a box. rSE adds renormalised single excitations.", "the functionals": "Plane-wave PAW DFT, with a dipole correction and Gaussian smearing of 0.01 eV, extrapolated to none. r²SCAN+rVV10 relaxed the slabs at a cutoff of 570 eV with the Γ point. rev-vdW-DF2, RPBE-D3, HSE06-D3 and ωB97M-V are self-consistent single points on those structures, at 510 eV (570 for ωB97M-V). D3 is the dftd3 library's, with zero damping for RPBE and Becke–Johnson damping for HSE06. The free adsorbate is in a box, at Γ. The DFT code's cutoffs are the middle of a smooth edge, and its single points have its search for lower electronic states. The slab's runs have no spin, and that with the adsorbate was tested for a magnetic state."}, "known_errors": {"beyond DFT": "This sort of face and adsorbate is unchecked against measurements. Against 25 measured energies of small molecules on bare MgO, TiO₂ and ZnO, RPA+rSE erred by 0.15 eV (24%) on average, nearly all by binding too strongly, which met our marks; RPA erred by 0.09 eV (15%) on average, which met our marks; r²SCAN+rVV10 erred by 0.12 eV (20%) in the same cases. rSE can overshoot in bonds to a metal with an empty d shell, as it did by 0.23 eV (29%) against 13 measurements on TiO₂. In 76 adsorptions on covalent faces, mostly weak ones (with a median of 0.4 eV), correcting a cluster to CCSD(T) moved RPA+rSE by 0.03 eV (6%) on average, and the RPA alone lay 0.09 eV (17%) from the result. In tests of convergence alone, a finer mesh or a higher response cutoff moved the RPA by 0.01 eV (1%) on average.", "the functionals": "Against 25 measured energies of small molecules on bare MgO, TiO₂ and ZnO, r²SCAN+rVV10 passed our check. It missed them by 0.12 eV on average (20% of their mean), always binding too strongly, and changes between like cases by 0.08 eV (23%). The other methods' errors in the energies were 9% in rev-vdW-DF2, 17% in RPBE-D3, 24% in HSE06-D3 and 19% in ωB97M-V. None of those adsorbates had Cl or Mo, so this case counts as unchecked. In 76 adsorptions of molecules on silicon and, less often, its oxide and nitride, mostly weak ones, the mean differences from our values corrected to CCSD(T) were 8% (0.05 eV) for r²SCAN+rVV10, 10% for rev-vdW-DF2, 12% for ωB97M-V, 15% for RPBE-D3 and 17% for HSE06-D3. In 70 random cases, two searches that were at least as thorough as this one differed by over 0.05 eV in five (by up to 1.2 eV, or about 50%), and in a sixth only one of them found a minimum with the molecule whole. So a lower structure is missed in a few per cent or more. In 25 cases, 1.3 to 2 times the area moved the energy by 0.02 eV on average (1%), and 0.19 at most. In 27 cases on nine crystalline faces, a slab half as thick again moved it by 0.01 eV on average (1%) and 0.08 at most, but on rutile TiO₂(110) the thickness moved it by up to 0.3 eV (12%)."}, "doubts": ["Some of these results are doubtful; see the notes after them."], "adsorption_energy_eV": {"RPA+rSE": -2.91, "RPA": -2.34, "r²SCAN+rVV10": -2.82, "rev-vdW-DF2": -2.64, "RPBE-D3": -2.88, "HSE06-D3": -2.86, "ωB97M-V": -2.7}, "agreement": "All the methods agree on the sign.", "parts_of_RPA+rSE_eV": {"without_correlation": -1.19, "RPA_correlation": -1.15, "single_excitations": -0.57}, "structure": {"about": "In Å, from the slab's nearest atom, with z along the outward normal.", "cell_ang": [[12.576, 0.0, 0.0], [-6.288, 10.891, 0.0], [0.0, 0.0, 28.0]], "adsorbate": ["Mo -0.02 0.82 1.59", "O -0.35 2.46 1.18", "Cl 0.54 -1.94 1.99", "Cl -2.16 0.24 2.07", "Cl 2.56 1.28 1.57", "Cl 0.48 0.83 3.82"], "nearest_atoms_of_the_slab": ["O 0.00 0.00 0.00", "Al -0.69 3.13 -0.60", "Al 0.28 -1.87 -0.18", "Al 3.62 1.58 -0.54", "O 0.81 2.51 -1.18", "O -1.97 2.08 -1.05", "O 2.38 0.57 -1.20", "O -2.71 -0.49 -1.00", "O -0.99 4.77 -1.00", "O 1.71 -2.07 -1.07", "O 3.46 3.22 -1.04", "O -1.08 -2.54 -0.98", "Al -4.32 0.06 -0.83", "O 5.21 1.05 -0.99", "Al 1.19 1.18 -2.44", "Al -1.73 0.62 -2.00"]}, "notes_on_the_results": {"doubts": ["It counts as whole, but has 1 Mo–Cl bond stretched by over 18%, and so has gone part of the way to a reaction."]}, "run_times": ["the RPA on PBEsol's orbitals, in the DFT code, 2 runs (140 to 146 atoms): 61 to 66 s each on one H200.", "the RPA on PBEsol's orbitals, for the free adsorbate, in the DFT code (6 atoms): 27 s on one H200."]}